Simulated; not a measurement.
{"formula": "MnRhSnO6", "space_group": "P4_2nm", "property": "dielectric response", "method": {"name": "PBEsol+U (U = 3.9 eV on Mn and 3.5 eV on Rh) perturbation theory, at 0 K, in its magnetic order", "program": "dft", "known_error": "In our tests of PBEsol on magnetic insulators, nearly all with a U, the electronic permittivity was typically 17% above the measured one (17 crystals, whose mean errors ran from 5 to 40%), and the static one typically 15% off, mostly too high, and at worst by about 43% (19, many measured at room temperature), but no tested crystal had a moment on a 4d or 5d metal."}, "notes": ["The indices and the reflectance, at normal incidence, hold well below the gap and above the vibrations, and the polarisability is by Clausius and Mossotti's relation. A single permittivity is a mean over directions, and the single index and the reflectance follow from the mean electronic permittivity. The principal indices are listed lowest first, and the birefringence is their spread.", "Tensors have x along a and y in the plane of a and b, and a Born tensor is that of the atom at its site's listed position, with a row for each direction of the field. An element's sites are numbered in the structure's order.", "The listed frequencies are harmonic, at Γ and transverse, with each degenerate set given once. Stability away from Γ wasn't calculated.", "The static permittivity is for a cell that keeps its shape, so it leaves out any part from a piezoelectric strain.", "The values leave out spin–orbit coupling.", "The remaining notes are on the crystal's structure and ground state.", "The magnetic orders were compared without spin–orbit coupling, which is strong on Rh, and can change which is lowest.", "r²SCAN+U can choose the wrong magnetic order, or give one to a crystal that really has none."], "caution": "Some of these results are doubtful; see the notes after them.", "values": {"static_permittivity": 20.6, "electronic_permittivity": 11.4, "ionic_permittivity": 9.27, "refractive_index": 3.37, "principal_refractive_indices": [3.295, 3.295, 3.522], "birefringence": 0.227, "reflectance_below_the_gap": 0.294, "electronic_polarisability_Å3_per_formula_unit": 17.7, "static_permittivity_tensor": [[21.8, 0, 0], [0, 21.8, 0], [0, 0, 18.4]], "electronic_permittivity_tensor": [[10.9, 0, 0], [0, 10.9, 0], [0, 0, 12.4]], "born_charges_e": [{"site": "Mn", "mean": 4.72, "tensor": [[4.74, -0.86, 0], [-0.86, 4.74, 0], [0, 0, 4.68]]}, {"site": "Rh", "mean": 4.07, "tensor": [[4.01, -1.89, 0], [-1.89, 4.01, 0], [0, 0, 4.18]]}, {"site": "Sn", "mean": 4.99, "tensor": [[4.97, -0.55, 0], [-0.55, 4.97, 0], [0, 0, 5.03]]}, {"site": "O1", "mean": -2.23, "tensor": [[-1.78, -0.77, -0.17], [-0.77, -1.78, -0.17], [-0.1, -0.1, -3.13]]}, {"site": "O2", "mean": -2.38, "tensor": [[-2.69, -1.66, 0.28], [-1.66, -2.69, 0.28], [0.21, 0.21, -1.76]]}, {"site": "O3", "mean": -2.28, "tensor": [[-2.39, -1.27, -0.55], [-1.27, -2.39, -0.55], [-0.47, -0.47, -2.06]]}], "infrared_active_frequencies_cm-1": [106, 162, 185, 232, 276, 278, 293, 321, 341, 360, 455, 474, 522, 543, 553, 560, 572, 585, 644, 660, 708, 729], "permittivity_that_each_adds": [0.35, 0.02, 1.71, 0.82, 0.37, 0.14, 0.07, 0.12, 1.07, 0.02, 0.23, 0.66, 0.41, 1.35, 0.33, 0.2, 0.4, 0.05, 0.0, 0.93, 0.0, 0.0], "other_optical_frequencies_cm-1": [89, 183, 202, 233, 251, 302, 309, 338, 352, 550, 607, 626, 668, 686, 748], "highest_polar_longitudinal_frequency_cm-1": 729}, "structure": {"cell": {"a": 4.55, "c": 9.236}, "sites": [["Mn", "2a", 0, 0, 0], ["Rh", "2a", 0, 0, 0.3339], ["Sn", "2a", 0, 0, 0.6655], ["O", "4c", 0.1846, 0.1846, 0.1598], ["O", "4c", 0.1963, 0.1963, 0.8403], ["O", "4c", 0.2034, 0.2034, 0.4967]], "relaxed_in": "r²SCAN+U (U = 1.7 eV on Mn)", "starting_structure": "a calculated one from the Alexandria database"}, "ground_state": {"method": "r²SCAN+U", "program": "dft", "energy_above_hull_meV_per_atom": 80, "magnetic_order": "ferrimagnetic"}, "notes_on_the_results": {"notes": ["In r²SCAN+U the gap is under 0.3 eV, so the crystal was relaxed again in PBEsol+U, with a U of 3.9 eV on Mn and 3.5 eV on Rh. These results are for that crystal, and the structure that is given is the one from which it began. The new cell is the same size, and its gap on the k-mesh is 0.42 eV.", "The k-mesh may be coarse for the vibrations. It wasn't refined further, since a small error in their forces would change the static permittivity by under 4%.", "The least direct gap is only 0.45 eV in PBEsol+U, whose gaps are usually too narrow, so the electronic permittivity and the figures that grow with it may be too large. In our tests r²SCAN's ε∞ was 7% above measurement in GaAs, but 29% in Cu₂O, whose band edge has d states.", "Of the 9.27 that the ions add to the mean permittivity, 1.71 comes from the vibration at 185 cm⁻¹ (kinetic energy 49% O and 39% Sn), 1.35 from that at 543 cm⁻¹ (75% O, 13% Rh and 11% Mn) and 1.07 from that at 341 cm⁻¹ (54% Mn, 18% O, 16% Rh and 12% Sn). The lowest vibration that adds 0.1 or more is at 106 cm⁻¹ (78% Sn), and adds 0.35. The polar vibrations' mean frequency, weighted by what each adds and taken over inverse squares, is 267 cm⁻¹.", "The lowest optical vibration's kinetic energy is 100% O, and the highest one's 98% O.", "With so narrow a gap the electronic permittivity can be far off.", "A separate calculation in HSE06, on the structure that is given, gave a mean electronic permittivity of 7.42. HSE06 was usually the nearer to measurement in our tests on magnets, so this record's electronic permittivity and indices may be too high by more than its known error says. But with so narrow a gap HSE06's can be far off too.", "The remaining notes are on the crystal's structure and ground state.", "The crystal has moments on Rh, which has no U, and in our tests on such compounds so narrow a gap in r²SCAN+U was typically a seventh of HSE06's."]}, "run_times": {"this_property": ["PBEsol+U single point, 15 runs (18 atoms, spin-polarised): from 16 s (32 k-points, light settings) to 50 s (256 k-points) on 4 vCPUs (Intel Xeon), summing to 7.4 min.", "PBEsol+U search for the lowest filling of the orbitals, 2 runs (18 atoms, 16 k-points, spin-polarised, light settings): 18 to 61 s each on 4 vCPUs (Intel Xeon).", "PBEsol+U relaxation (18 atoms, 100 k-points, spin-polarised, 5 steps): 24 s on 16 vCPUs (Intel Xeon).", "PBEsol+U single point with band energies (18 atoms, 192 k-points, bands at 75 k-points, spin-polarised): 30 s on 16 vCPUs (Intel Xeon).", "PBEsol+U single point with band energies, 2 runs (18 atoms, 192 k-points, spin-polarised): 59 s (bands at 7 k-points) and 1.7 min (bands at 23 k-points) on 4 vCPUs (Intel Xeon).", "PBEsol+U DFPT Γ-point phonons, permittivity and Born charges with their ground state (18 atoms, 192 k-points, further k-points of its own for the field's response, spin-polarised): 4.0 min on 16 vCPUs (Intel Xeon).", "Together these used 2.1 vCPU-hours."]}}